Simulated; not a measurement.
{"formula": "La2CoCuAu", "space_group": "Cmcm", "property": "orbital make-up of the electronic states", "method": {"name": "r²SCAN, with Löwdin's projections of the states", "program": "our DFT code", "known_error": "In our tests on 61 crystals, our DFT code and VASP agreed within 0.05 eV on a centre and 1 point on a share nine times in ten, but another choice of orbitals often changes a share by 10 to 60% of itself, and typically moves a centre by 0.1 eV, or by 0.3 for an early metal's d and 0.7 for a metal's p."}, "notes": ["Our DFT code projects the states on free atoms' orbitals, made orthogonal by Löwdin's method, and our own script averages over energy, so counts and shares are approximate.", "A shell's centre is the mean energy of the middle 80% of its filled states, over all its element's atoms, and its marks are the means around their 10% and 90% points. Its count includes its share of the bonds, so a formally empty shell has one too.", "Energies are from the Fermi level, and states are counted down to −12 eV, or −17 for La 5d. A shell may have gaps between its marks, so its centre is a mean and needn't be a level. Weight in a distant band can pull a mark far out, and the centre too.", "Densities of states are of both spins, and are converged to about 5%, except beside narrow peaks and in dips. Those at the Fermi level are averaged over about 0.1 eV, so beside a steep edge they take in its tail.", "The rest of the states lies in shells that aren't named, such as most elements' outer s, or in no orbital, as between the atoms. Most metals' empty p shells aren't projected on, so their neighbours' counts and shares take in part of that weight.", "The d shell of La is wide enough to take in part of the neighbours' states, so its weight in the filled states and at the Fermi level can be too high.", "The f shell of La is empty in the free atom, so its count is mixed in from other states, and its weight in the filled states and at the Fermi level depends much on the projection.", "These states are calculated without spin–orbit coupling, which would split Au 5d.", "The remaining notes are on the crystal's structure and ground state.", "r²SCAN puts the magnetic metals Cr, Fe and Co too low in energy beside many of their compounds, so one that has been made can seem unstable, most of all where that element is among its competing phases.", "r²SCAN can give a metal moments that are too large, or that the real one lacks, and can choose the wrong order."], "caution": "The crystal's structure or ground state is in some doubt; see the notes after the results.", "values": {"filled_shells": {"La 5d": {"electrons_per_atom": 2.3, "centre_eV": -2.15, "lower_mark_eV": -5.1, "upper_mark_eV": -0.3}, "La 4f": {"electrons_per_atom": 0.2, "centre_eV": -1.92, "lower_mark_eV": -4.8, "upper_mark_eV": -0.2}, "Co 3d": {"electrons_per_atom": 7.8, "centre_eV": -2.19, "lower_mark_eV": -3.7, "upper_mark_eV": -0.9}, "Cu 3d": {"electrons_per_atom": 9.7, "centre_eV": -3.1, "lower_mark_eV": -4.0, "upper_mark_eV": -2.4}, "Au 5d": {"electrons_per_atom": 9.6, "centre_eV": -5.09, "lower_mark_eV": -5.5, "upper_mark_eV": -4.1}}, "states_at_the_fermi_level_per_eV_per_atom": 0.81, "mean_states_per_eV_per_atom_in_ranges_from_the_fermi_level": {"−1.5 to 0 eV": 0.76, "−0.3 to 0 eV": 0.64, "0 to 0.3 eV": 0.84, "0 to 1.5 eV": 1.02}, "shares_at_the_fermi_level_percent": {"La 5d": 50, "Co 3d": 20, "La 4f": 5, "Cu 3d": 2, "Au 5d": 1, "the rest": 21}, "states_at_the_fermi_level_per_eV_per_atom_of_its_element": {"La 5d": 1.03, "La 4f": 0.098, "Co 3d": 0.82, "Cu 3d": 0.085, "Au 5d": 0.06}}, "structure": {"cell": {"a": 7.989, "b": 13.891, "c": 4.357}, "sites": [["La", "8g", 0.2436, 0.119, 0.25], ["Co", "4c", 0, 0.9707, 0.25], ["Cu", "4c", 0, 0.797, 0.25], ["Au", "4c", 0, 0.3128, 0.25]], "relaxed_in": "r²SCAN", "starting_structure": "a calculated one from the Alexandria database"}, "ground_state": {"method": "r²SCAN", "program": "our DFT code", "energy_above_hull_meV_per_atom": 83, "magnetic_order": "ferromagnetic", "kind_of_order_is_decided_in_this_method": false}, "notes_on_the_results": {"notes": ["Within 1.5 eV of the Fermi level the density of states, per eV and atom and averaged over about 0.1 eV, is highest (1.52) at +1.15 eV. Within 1.5 eV of the Fermi level it is lowest (0.58) at −0.50 eV.", "The remaining notes are on the crystal's structure and ground state.", "The crystal's relaxation moved far from the starting structure.", "The crystal's relaxation began in space group P2_1/m with 10 atoms in the primitive cell, and ended within 0.03 Å of the higher symmetry of space group Cmcm.", "The magnetic order is undecided, since the lowest states are too close to rank with confidence."]}, "run_times": {"this_property": ["Our DFT code, r²SCAN single point with density of states (10 atoms, 200 k-points, 1,500-point k-mesh for the density of states, spin-polarised): 2.4 min on 16 vCPUs (AMD EPYC)."]}}